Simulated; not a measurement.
{"formula": "CsPaH2Cl8", "space_group": "P-1", "property": "band gap", "method": {"name": "HSE06, without phonons or spin–orbit coupling, but for the values that name the coupling", "program": "dft", "known_error": "In our three tests on gaps that end in an empty f level, HSE06 without spin–orbit coupling lay 0 to 1.1 eV above the measured optical gap."}, "notes": ["HSE06's band edges were sought on its k-mesh, at points where the ground state's bands lie at or near their edges, and where its own levels pointed to a narrower gap. So a place that symmetry doesn't fix is usually taken from those bands, and is only rough.", "The change that spin–orbit coupling makes to the gap is from HSE06 made self-consistent with it.", "Coordinates of k are in the reciprocal axes of the conventional cell.", "The remaining notes are on the crystal's structure and ground state.", "Few compounds of Pa have been made, so a missing competing phase is likelier than usual."], "caution": "The crystal's structure or ground state is in some doubt; see the notes after the results.", "values": {"band_gap_eV": 4.25, "gap_type": "indirect, but nearly direct", "valence_top_at": "near k = (0.13, 0.41, 0.45)", "conduction_bottom_at": "zone-boundary point k = (0.5, −0.5, 0)", "least_direct_gap_eV": 4.26, "least_direct_gap_at": "near k = (0.13, 0.41, 0.45)", "band_gap_with_spin_orbit_eV": 4.08, "gap_type_with_spin_orbit": "direct, or nearly so", "least_direct_gap_with_spin_orbit_eV": 4.08}, "structure": {"cell": {"a": 6.46, "b": 6.364, "c": 8.215, "alpha": 81.78, "beta": 104.48, "gamma": 98.45}, "sites": [["Cs", "1a", 0, 0, 0], ["Pa", "1f", 0.5, 0, 0.5], ["H", "2i", 0.1629, 0.589, 0.7302], ["Cl", "2i", 0.2207, 0.5487, 0.8931], ["Cl", "2i", 0.3239, 0.3175, 0.3268], ["Cl", "2i", 0.1293, 0.7758, 0.4516], ["Cl", "2i", 0.5509, 0.8893, 0.2273]], "relaxed_in": "r²SCAN+rVV10", "starting_structure": "a calculated one from the Alexandria database"}, "ground_state": {"method": "r²SCAN+rVV10", "program": "dft", "energy_above_hull_meV_per_atom": 8, "band_gap_eV": 2.91, "band_gap_with_spin_orbit_eV": 2.77, "magnetic_order": "none"}, "notes_on_the_results": {"notes": ["The remaining notes are on the crystal's structure and ground state.", "The crystal's relaxation moved far from the starting structure.", "The crystal's strongest bonds, judged by their lengths, formed chains before its relaxation, and now form a three-dimensional network."]}, "run_times": {"this_property": ["HSE06 single point with band energies, 2 runs (12 atoms): 39 s (18 k-points, bands at 3 k-points) and 2.7 min (32 k-points, bands at 5 k-points) on 16 vCPUs.", "HSE06+SOC single point with band energies (12 atoms, 18 k-points, bands at 3 k-points): 3.9 min on 16 vCPUs (AMD EPYC).", "Together these used 1.9 vCPU-hours."]}}